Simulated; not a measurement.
{"formula": "Zr2Pt2GaSb", "space_group": "I-42d", "property": "point defect", "of": {"defect": "Ge on Sb's site"}, "method": {"name": "r²SCAN supercell at one k-point, searched from several starting structures in PBEsol, corrected for its size, and set against HSE06's band edges", "program": "VASP 6.6.1, with our DFT code for the band edges and the permittivity, and pydefect 0.10.1 for the correction", "known_error": "Twenty-four acceptors' levels were 0.26 eV from measured ones on average, and mostly too deep; formation energies were 0.5 eV off for Schottky and Frenkel pairs, nearly all in halides, and a like calculation of neutral oxygen vacancies was 0.8 eV off."}, "notes": ["Charges from +1 to −1 were calculated, in a supercell of 60 atoms whose images lie 11.8 Å apart. There, at one mean-value k-point, away from Γ, VASP relaxed eight defect structures with PBEsol, and then, with r²SCAN, the best at each charge that the defect held. A relaxation stops, often at its first step in the second functional, once it is predicted to gain under 4 meV more in the first or 8 meV in the second, and that gain is counted. One that runs out of steps may have up to 50 meV left. The size correction (after Kumagai and Oba) uses a static permittivity of 20.", "This method can miss carriers that trap themselves on low-spin Co in its oxides, so it may miss one on Pt here, and a shallow level may in truth be deep.", "Only the nearest neighbours are listed, so longer bonds may be left out.", "The remaining notes are on the crystal's structure and ground state.", "In an intermetallic compound, boride, carbide or silicide of a transition metal, the gap in r²SCAN can be too wide as well as too narrow.", "With spin–orbit coupling a gap in r²SCAN is usually too narrow, so it needn't be nearer the real one than the gap without."], "structure": {"cell": {"a": 6.292, "c": 12.567}, "sites": [["Zr", "8c", 0, 0, 0.2446], ["Pt", "8d", 0.2443, 0.25, 0.125], ["Ga", "4a", 0, 0, 0], ["Sb", "4b", 0, 0, 0.5]], "relaxed_in": "r²SCAN", "starting_structure": "a calculated one from the Open Quantum Materials Database"}, "values": {"host_band_gap_eV": 1.4, "stable_charges": [0, -1], "transition_levels": [{"charges": "0/-1", "above_valence_band_eV": 0.04, "below_conduction_band_eV": 1.36, "kind": "shallow acceptor"}], "formation_energy_with_fermi_level_at_valence_band_top_eV": {"0": 0.67, "-1": 0.71}, "formation_energy_with_fermi_level_in_mid_gap_eV": 0.01, "growth_for_these_energies": {"favours_the_defect": "most", "chemical_potentials_from_elements_at_0_K_eV": {"Ge": -0.51, "Sb": -0.75}, "in_equilibrium_with": ["solid ZrPtGa from the Materials Project", "solid ZrPtGe (structure by analogy)"]}}, "ground_state": {"method": "r²SCAN", "program": "our DFT code", "energy_above_hull_meV_per_atom": 0, "magnetic_order": "none"}, "notes_on_the_results": {"notes": ["Aligned by the mean electrostatic potential, HSE06's valence-band top lies 0.19 eV below r²SCAN's, and its conduction-band bottom level with r²SCAN's, whose gap is 1.22 eV with the supercell's settings. These values leave out spin–orbit coupling, which narrows the ground state's gap by 0.13 eV. Unless it is said below, a deep level stays put while those edges move, so its depth changes by that edge's shift.", "The level (0/−1) is shallow: no deeper state of its hole was found by a search that began in PBEsol, and a hydrogen-like model with a calculated band mass of 1.2 free-electron masses binds it by roughly 0.04 eV.", "At a charge of −1, it has 4 Pt at 2.70 Å and 6 Zr at 3.09 to 3.16 Å, where Sb had 4 Pt at 2.74 Å and 6 Zr at 3.15 to 3.21 Å.", "With the Fermi level less than 0.69 eV below the conduction-band bottom its energy is below zero, so it would form until it had pushed the Fermi level back."]}, "run_times": {"this_property": ["Our DFT code, r²SCAN single point (12 atoms, 36 k-points): 10 s on 4 vCPUs (AMD EPYC).", "Our DFT code, HSE06 single point with band energies (12 atoms, 75 k-points, bands at 2 k-points): 2.3 min on 16 vCPUs (AMD EPYC).", "Our DFT code, r²SCAN single point with band energies (12 atoms, 75 k-points, bands at 4 k-points): 13 s on 4 vCPUs (AMD EPYC).", "Our DFT code, r²SCAN DFPT Γ-point phonons, permittivity and Born charges with their ground state (12 atoms, 5×5×5 k-mesh, further k-points of its own for the field's response): 69 s on 16 vCPUs (AMD EPYC).", "pydefect, finite-size charge corrections, 7 runs: 2 to 3 s each on 4 vCPUs (AMD EPYC), summing to 17 s.", "Its runs, timed or not, include those on the perfect crystal, and any on an element, but not those behind its hull of competing phases."]}}